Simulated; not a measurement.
{"material": "TiC on AlN(000-1)", "family": "contacts to nitride semiconductors", "design": {"semiconductor": "AlN", "face": "(000-1)", "contact": "TiC"}, "name": "TiC on AlN(000-1)", "semiconductor": "AlN", "semiconductor_face": "(000-1)", "contact": "TiC", "contact_structure": "rock salt", "contact_space_group": "Fm-3m", "spin": "none, so any magnetic order is left out", "terminating_element": null, "segregated_element": null, "method": "Periodic cells of alternating semiconductor and contact, each with two interfaces and its own orientation of the contact, which takes the strain. The learned potential PET-MAD chose each cell's endings and arrangement. Our DFT code then relaxed all but the semiconductor's middle in r²SCAN (PAW, 480 eV). A barrier joins r²SCAN's Fermi level to the bulk's HSE06 band edges through the electrostatic potential in that middle, with spin–orbit coupling in the valence edge. It is the named face's, and the interface energy is the mean of that face's and the opposite one's. The interface energy is against the bulk semiconductor and the strained contact, whose strain energy is the learned potential's, at the chemical potentials given, which are in the middle of any range that is left free, and against the pure element for any added atoms. That with no reservoir has each cell at the potentials that favour it least, of those that the two crystals allow. A relaxation has settled once its forces are under 0.12 eV/Å and the next step promises under 0.03 eV, or once they are under 0.35 eV/Å and two steps have gained under 0.03 eV.", "check_against_measurements": {"summary": "This method failed its comparison with measurements on such contacts. Against published electron barriers of 13 contacts on GaN and AlN, it was 1.16 eV off (root mean square), though studies of n-type and p-type layers differ by more than that among themselves. Within one study, the difference between two contacts was 1.00 eV off, which is worse than the 0.42 eV of predicting none. AlGaN₂, BN, most compounds and interface energies are unchecked. That comparison came before the search was made to favour stoichiometric faces, and a rerun of most of its cases was still worse than predicting none. The calculated gaps of GaN and AlN are 3.15 and 5.61 eV, against a measured 3.43 (Liu et al., MRS Proceedings) and 6.02 (Physical Review B 82, 075208, 2010). So these values are this method's, and aren't known to be a real contact's.", "properties": {}}, "notes": ["with one cell, the barrier is that of the arrangement found, and another search could give a different one", "on this polar face the barrier is rough, as the potential's slope in the semiconductor's middle is followed in a straight line to the face", "every interface is clean and at 0 K; the search lets the outer 3 to 4 Å of each crystal mix, which for a reactive metal can take up most or all of the contact, as that may be only 11 Å thick", "the search is short and can miss the lowest arrangement, and the barriers have no image lowering or band bending", "the k-mesh is shifted to leave out the zone's centre, so states at a band's very edge aren't sampled; a negative barrier means that the Fermi level lies in the band, and its size is rough", "VASP supplied the band edges' small steps from the k-mesh to the true extrema, and the spin–orbit shift", "in choosing the cells, any more or less N than a stoichiometric face has was priced at whichever end of the semiconductor's range of chemical potentials favours it least", "the search could add or remove outer atoms, so the element that meets the contact needn't be the one that usually ends this face"], "electron_barrier_eV": 0.29, "hole_barrier_eV": 5.32, "hse06_band_gap_eV": 5.61, "interface_energy_J_per_m2": 1.4, "interface_energy_with_no_reservoir_J_per_m2": 2.4, "values_are": "means over the cells", "cells_without_a_result": 0, "barrier_standard_error_eV": 0.27, "barrier_standard_error_is": "from the 0.27 eV by which such a contact's cells usually scatter", "chemical_potentials_against_the_elements_eV": {"Al": -1.63, "N": -1.63, "Ti": -1.04, "C": -1.04}, "cells": [{"contact_face": "(111)", "contact_strains_percent": [1.5, 1.5], "area_angstrom2": 25.1, "formula": "C15Al24N24Ti18", "electron_barrier_eV": 0.29, "hole_barrier_eV": 5.32, "interface_energy_J_per_m2": 1.4, "rough_electron_barrier_at_the_opposite_face_eV": 3.32, "k_mesh": [6, 6, 1], "largest_force_eV_per_angstrom": 0.027, "relaxation_settled": true, "thickest_mixed_layer_angstrom": 0.0, "contact_atoms": 33, "contact_atoms_over_3.6_angstrom_from_the_semiconductors": 24, "structure_from_the_learned_potential": {"lattice_angstrom": [[4.659, 2.69, 0.0], [-4.659, 2.69, 0.0], [3.106, -0.005, 34.204]], "species": ["Ti", "Ti", "Ti", "C", "C", "C", "Ti", "Ti", "Ti", "Al", "Al", "Al", "N", "N", "N", "Al", "Al", "Al", "N", "N", "N", "Al", "Al", "Al", "N", "N", "N", "Al", "Al", "Al", "N", "N", "N", "Al", "Al", "Al", "N", "N", "N", "Al", "Al", "Al", "N", "N", "N", "Al", "Al", "Al", "N", "N", "N", "Al", "Al", "Al", "N", "N", "N", "Ti", "Ti", "Ti", "C", "C", "C", "Ti", "Ti", "Ti", "C", "C", "C", "Ti", "Ti", "Ti", "C", "C", "C", "Ti", "Ti", "Ti", "C", "C", "C"], "cartesian_positions_angstrom": [[3.106, 3.583, -12.387], [-3.105, 3.584, -12.387], [0.0, 3.583, -12.387], [0.0, 1.787, -11.074], [1.553, 4.477, -11.074], [-1.553, 4.477, -11.074], [1.551, 2.685, -9.971], [-0.002, 5.375, -9.971], [-1.555, 2.685, -9.971], [-3.106, 3.586, -7.755], [3.106, 3.586, -7.755], [-0.0, 3.586, -7.755], [-1.553, 2.69, -7.18], [1.553, 2.69, -7.18], [0.0, 5.38, -7.18], [-1.552, 2.69, -5.257], [0.001, 0.0, -5.257], [1.554, 2.69, -5.257], [1.553, 0.896, -4.697], [-1.552, 0.896, -4.697], [0.0, 3.586, -4.697], [1.553, 0.897, -2.781], [-1.553, 0.897, -2.781], [0.0, 3.586, -2.781], [-1.553, 2.69, -2.193], [0.0, 0.0, -2.193], [1.553, 2.69, -2.193], [-1.553, 2.69, -0.294], [0.0, 0.0, -0.294], [1.553, 2.69, -0.294], [1.553, 0.897, 0.294], [-1.553, 0.897, 0.294], [0.0, 3.586, 0.294], [1.553, 0.897, 2.193], [-1.553, 0.897, 2.193], [0.0, 3.586, 2.193], [-1.553, 2.69, 2.781], [0.0, 0.0, 2.781], [1.553, 2.69, 2.781], [-1.552, 2.69, 4.663], [0.001, 0.0, 4.663], [1.554, 2.69, 4.663], [1.553, 0.896, 5.292], [-1.553, 0.896, 5.292], [0.0, 3.586, 5.292], [-1.554, 0.897, 7.159], [-0.001, 3.587, 7.159], [1.552, 0.897, 7.159], [1.553, 2.69, 7.804], [4.659, 2.69, 7.804], [-1.553, 2.69, 7.804], [1.554, 2.69, 9.652], [0.001, 0.0, 9.652], [-1.552, 2.69, 9.652], [-1.553, 0.896, 10.375], [1.553, 0.896, 10.375], [-0.0, 3.586, 10.375], [1.551, 4.48, 12.023], [-0.002, 1.791, 12.023], [-1.554, 4.48, 12.023], [-0.001, 5.375, 13.062], [1.552, 2.685, 13.062], [-1.554, 2.685, 13.062], [3.104, 3.583, 14.407], [-3.108, 3.583, 14.407], [-0.002, 3.583, 14.407], [-0.001, 1.787, 15.617], [1.552, 4.476, 15.617], [-1.554, 4.476, 15.617], [-0.0, 5.374, 16.865], [1.553, 2.685, 16.865], [-1.553, 2.685, 16.865], [-0.0, 3.578, 18.11], [-3.106, 3.578, 18.11], [3.106, 3.578, 18.11], [0.0, 1.787, 19.349], [1.553, 4.476, 19.349], [-1.553, 4.476, 19.349], [0.0, 5.37, 20.607], [1.553, 2.68, 20.607], [-1.553, 2.68, 20.607]]}, "structure_relaxed_in_r2scan": {"lattice_angstrom": [[4.659, 2.69, 0.0], [-4.659, 2.69, 0.0], [3.107, -0.013, 34.314]], "species": ["Ti", "Ti", "Ti", "C", "C", "C", "Ti", "Ti", "Ti", "Al", "Al", "Al", "N", "N", "N", "Al", "Al", "Al", "N", "N", "N", "Al", "Al", "Al", "N", "N", "N", "Al", "Al", "Al", "N", "N", "N", "Al", "Al", "Al", "N", "N", "N", "Al", "Al", "Al", "N", "N", "N", "Al", "Al", "Al", "N", "N", "N", "Al", "Al", "Al", "N", "N", "N", "Ti", "Ti", "Ti", "C", "C", "C", "Ti", "Ti", "Ti", "C", "C", "C", "Ti", "Ti", "Ti", "C", "C", "C", "Ti", "Ti", "Ti", "C", "C", "C"], "cartesian_positions_angstrom": [[3.106, 3.586, -12.614], [-3.106, 3.586, -12.614], [-0.0, 3.586, -12.614], [-0.0, 1.793, -11.251], [1.553, 4.483, -11.251], [-1.553, 4.483, -11.251], [1.553, 2.688, -10.189], [-0.0, 5.378, -10.189], [-1.553, 2.688, -10.189], [-3.106, 3.586, -7.81], [3.106, 3.586, -7.81], [0.0, 3.586, -7.81], [-1.553, 2.69, -7.172], [1.553, 2.69, -7.172], [-0.0, 5.38, -7.172], [-1.553, 2.69, -5.281], [0.0, -0.0, -5.281], [1.553, 2.69, -5.281], [1.553, 0.897, -4.671], [-1.553, 0.897, -4.671], [-0.0, 3.586, -4.671], [1.553, 0.897, -2.781], [-1.553, 0.897, -2.781], [0.0, 3.586, -2.781], [-1.553, 2.69, -2.193], [0.0, 0.0, -2.193], [1.553, 2.69, -2.193], [-1.553, 2.69, -0.294], [0.0, 0.0, -0.294], [1.553, 2.69, -0.294], [1.553, 0.897, 0.294], [-1.553, 0.897, 0.294], [0.0, 3.586, 0.294], [1.553, 0.897, 2.193], [-1.553, 0.897, 2.193], [0.0, 3.586, 2.193], [-1.553, 2.69, 2.781], [0.0, 0.0, 2.781], [1.553, 2.69, 2.781], [-1.553, 2.69, 4.671], [0.0, 0.001, 4.671], [1.553, 2.69, 4.671], [1.553, 0.897, 5.279], [-1.553, 0.898, 5.279], [0.0, 3.587, 5.279], [-1.553, 0.898, 7.168], [0.0, 3.588, 7.168], [1.553, 0.898, 7.168], [1.553, 2.691, 7.772], [4.659, 2.691, 7.772], [-1.553, 2.691, 7.772], [1.553, 2.691, 9.657], [0.0, 0.001, 9.657], [-1.553, 2.691, 9.657], [-1.553, 0.898, 10.305], [1.553, 0.898, 10.305], [0.0, 3.588, 10.305], [1.553, 4.478, 12.054], [0.0, 1.788, 12.054], [-1.552, 4.478, 12.054], [0.0, 5.374, 13.058], [1.553, 2.684, 13.058], [-1.552, 2.684, 13.058], [3.106, 3.573, 14.41], [-3.105, 3.573, 14.41], [0.0, 3.573, 14.41], [0.0, 1.784, 15.587], [1.553, 4.474, 15.587], [-1.552, 4.474, 15.587], [0.0, 5.368, 16.829], [1.553, 2.678, 16.829], [-1.552, 2.678, 16.829], [0.0, 3.575, 18.066], [-3.105, 3.575, 18.066], [3.106, 3.575, 18.066], [0.0, 1.782, 19.266], [1.554, 4.472, 19.266], [-1.552, 4.472, 19.266], [0.0, 5.368, 20.548], [1.554, 2.678, 20.548], [-1.552, 2.678, 20.548]]}}], "notes_on_the_results": {"notes": ["the search could add or remove atoms at the chemical potentials given, as if from a reservoir, and the interface energy includes what that gained; had the two crystals been their only source, with pure elements left over, the same cells would give 2.40 J/m², or less if those elements reacted in turn"]}, "run_times": ["structure search with the learned potential PET-MAD, 2 runs (81 to 203 atoms): 275 to 989 s each on 16 vCPUs (AMD EPYC, Intel Xeon).", "r²SCAN relaxation in our DFT code (81 atoms): 108 s on 16 vCPUs (AMD EPYC).", "r²SCAN single point in our DFT code (81 atoms): 135 s on 16 vCPUs (AMD EPYC)."]}